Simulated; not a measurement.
{"material": "amorphous Ta₇₄Bi₁₄Ti₁₂ oxide", "nominal_atomic_percent": {"Bi": 4.24, "O": 69.7, "Ta": 22.42, "Ti": 3.64}, "how_its_cells_were_made": "The learned potential PET-MAD-S 1.6 cooled 6 melts of about 99 atoms (starting temperature 4000 to 4400 K) at 88 to 98 K/ps, with its pressure corrected to DFT's, to 45% of their starting temperature, and then to 300 K in a few ps. VASP, in r²SCAN+rVV10 without spin, then relaxed each glass's atoms and volume at 0 K. Springs kept the hot anions from pairing. So fast a quench leaves more disorder than a real glass has, and the composition may really crystallise or unmix.", "cells": 6, "density": {"method": "The volume that VASP's r²SCAN+rVV10 gave after the learned potential's quench.", "known_error": "It was 4% from the measured density (root mean square) in 45 oxide glasses and dense films.", "g_per_cm3": 7.47}, "thermal_conductivity": {"method": "Calculated by the harmonic theory of Allen and Feldman, in r²SCAN+rVV10 without spin, by our plane-wave PAW DFT code. That relaxed each cell's atoms again at its volume, to 0.003 eV/Å, and found its force constants by perturbation theory, at 500 eV and Γ. They were interpolated to 4×4×4 wavevectors, with the long-ranged forces of the Born charges. A mode's diffusivity sums its couplings to the others by the heat flux, and we gave that sum's delta function a Gaussian's standard deviation of 1 to 1.2 meV, which is four spacings of the lower half of the modes. The modes have Bose–Einstein statistics, and the structure is frozen at every temperature. Anharmonicity, the long free paths of sound waves, any electrons' heat and a film's interfaces are left out.", "known_error": "It usually reads low, and it failed its check on films. For about 55 bulk oxide glasses at room temperature, it gave a median 0.8 of the measured value, and 0.65 to 1.1 for eight in ten. About a quarter of those were measured as diffusivities, which we multiplied by our own heat capacities. For 19 oxide and nitride films the median was 0.8 too, but that range was 0.5 to 1.6, and it predicted the changes between one laboratory's films no better than assuming none. In–Zn and In–Ga–Zn oxides read 0.45 to 0.75, and no oxide of Hf or Zr could be checked. Other temperatures are nearly unchecked, and the cold values can be much lower still, as Si₃N₄'s was at 100 K.", "numerical_tests": "In tests on three to fourteen oxide cells each, other k-points, a higher cutoff or HSE06 moved the value at 300 K by under 2%. Twice the atoms moved Al₂O₃'s by 2%, and SiO₂'s by −1 ± 8%. VASP's force constants, with our own sum, agreed within 3% in two cells.", "cautions": ["Some of these results are doubtful; see the notes after them."], "at_300_k_w_per_m_k": 0.686, "its_standard_error_over_the_cells": 0.02, "by_cell_at_300_k_w_per_m_k": {"1": 0.733, "2": 0.673, "3": 0.675, "4": 0.591, "5": 0.758, "6": 0.689}, "thermal_diffusivity_at_300_k_mm2_per_s": 0.307, "by_temperature_w_per_m_k": {"100 K": 0.347, "150 K": 0.473, "200 K": 0.566, "250 K": 0.635, "300 K": 0.686, "400 K": 0.754, "500 K": 0.793, "600 K": 0.817}, "notes_on_the_results": {"cautions": ["In cell 4, some interpolated modes away from Γ are imaginary, and are left out."]}}, "minimum_thermal_conductivity": {"method": "Cahill and Pohl's formula, for comparison, with the speeds of sound from Voigt's averages of VASP's r²SCAN+rVV10 elastic constants. For those a learned potential proposed how the ions follow a strain.", "known_error": "For about 75 oxides and nitrides, the value at 300 K was a median 1.0 times the measured one, and 0.7 to 1.6 for eight in ten. Such cells' Young's moduli average about a fifth under the measured ones, so the speeds are probably a tenth low.", "longitudinal_and_transverse_speeds_km_per_s": [4.02, 2.22], "at_300_k_w_per_m_k": 0.76, "at_high_temperature_w_per_m_k": 0.82}, "thermodynamics": {"method": "Our harmonic sums over the same r²SCAN+rVV10 modes of our DFT code, at constant volume.", "known_error": "They weren't checked against measurements. They leave out anharmonicity, expansion, the glass transition and the configurational entropy.", "heat_capacity_j_per_g_k": {"100 K": 0.132, "150 K": 0.191, "200 K": 0.238, "250 K": 0.273, "300 K": 0.299, "400 K": 0.334, "500 K": 0.354, "600 K": 0.367}, "vibrational_entropy_at_300_k_j_per_k_and_mole_of_atoms": 20.8, "zero_point_energy_mev_per_atom": 69.8}, "vibrations": {"method": "Our sums over the same harmonic r²SCAN+rVV10 modes and Allen–Feldman diffusivities of our DFT code, with the cells pooled. A participation ratio is 1 where all atoms share a mode's energy equally.", "known_error": "They weren't checked against measurements. In four cells of various glasses, VASP's wavenumbers agreed within about 5 cm⁻¹ (root mean square). So small a cell describes the lowest band poorly, and overstates a localised mode's participation ratio.", "columns": ["per cent of the modes", "their mean diffusivity in mm²/s", "per cent of the conductivity at 300 K", "their mean participation ratio at Γ", "per cent of the infrared intensity at Γ, by the Born charges of every cell"], "by_wavenumber_per_cm": {"0 to 100": [12.0, 0.442, 22.9, 0.22, 1.2], "100 to 200": [17.7, 0.318, 23.6, 0.35, 5.1], "200 to 300": [15.9, 0.298, 18.4, 0.39, 14.2], "300 to 400": [13.8, 0.283, 13.5, 0.36, 14.5], "400 to 500": [12.3, 0.221, 8.3, 0.29, 12.1], "500 to 600": [8.0, 0.222, 4.5, 0.2, 18.3], "600 to 700": [8.4, 0.251, 4.4, 0.22, 21.0], "700 to 800": [4.0, 0.302, 2.0, 0.2, 7.4], "800 to 900": [4.4, 0.339, 1.9, 0.21, 3.9], "900 to 1000": [3.2, 0.167, 0.5, 0.13, 2.1], "1000 to 1100": [0.2, 0.046, 0.0, 0.06, 0.1]}}, "dielectric_response": {"method": "Perturbation theory in r²SCAN+rVV10 by our DFT code, on a shifted 2×2×2 mesh, with the ions' part from the harmonic modes at Γ. One soft mode can dominate that part in a cell, so these are medians over every cell.", "known_error": "These weren't themselves checked against measurements. In 356 oxide cells both constants were a median 2% above those of a method in VASP, whose static constant erred by about 25% against measured oxides. That one was 1.6 to 1.8 times too high for five of nine films with much La or Zr, and only 0.4 to 0.6 of the four highest measured constants, those of Nb₂O₅, SrTa₂O₆, LaLuO₃ and a bismuth borate.", "electronic_dielectric_constant": 4.56, "static_dielectric_constant": 23.3, "mean_born_charges_e": {"Bi": 4.46, "O": -2.57, "Ta": 6.38, "Ti": 5.13}}, "run_times": ["r²SCAN+rVV10 relaxation, perturbation theory with a field and Allen–Feldman sums in our DFT code, 6 runs (96 to 102 atoms): 580 to 722 s each on 16 vCPUs (AMD EPYC)."]}